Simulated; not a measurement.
{"material": "amorphous Ta₂O₅", "defect": "Fe in place of Ta", "method": "These results are calculated by density functional theory, in the hybrid HSE06 unless a key names another functional. The film is modelled by 6 periodic cells, with no surface, which were chosen from 8 for a low energy and a wide gap. First the learned potential PET-MAD-S 1.6 quenched them from the melt at about 70 K/ps, with springs to keep hot anions from pairing. r²SCAN then aged each by keeping whichever of over 100 local disturbances lowered it, and r²SCAN+rVV10 relaxed it to zero stress. Plain r²SCAN then relaxed its atoms once more. Each site is a random Ta atom of a cell. The film only relaxes about the defect, and isn't melted or annealed with it, so an impurity that was there during growth may be bonded otherwise. Our plane-wave PAW DFT code relaxed each charge at fixed volume and spin, first in r²SCAN (500 eV) from distorted starts and from the neighbouring charges' structures, and then in HSE06 (450 eV) from the best of those, at Γ. Spin–orbit coupling and zero-point motion are left out. Charged cells have Kumagai and Oba's correction, and vertical levels that of Gake et al., both in our own code, with the film's dielectric constants from perturbation theory in r²SCAN, at Γ in one to three of its cells.", "known_error": "In our tests, mostly on vacancies, H and main-group guests in oxides and nitrides, a site's thermodynamic level in HSE06 moved by 0.05 eV in VASP at the same structures (root mean square), by 0.2 in a cell four times as large, and by 0.2 with 60% more starts, which moved a mean of six sites by 0.1. Most hardly moved, and a few by 1 eV or more. Those starts moved HSE06's vertical levels by 0.4 eV, and formation energies in both HSE06 and r²SCAN by 0.2, apart from two sites in Si₃N₄. Where we compared them, HSE06's gaps of such cells lay from about 1.5 eV under measured ones (SiO₂ and AlN) to about 1 over (Nb₂O₅), so whether a level near an edge is in a real film's gap isn't settled.", "check_against_measurements": "In HSE06, eleven vertical levels in amorphous oxides were 0.9 eV from measured absorption, photoemission and detrapping energies (root mean square), which misses our bar of 0.6, though an absorption also has the attraction that these leave out. The error in a change was 1.2 eV, against 2.1 for predicting none. HSE06's thermodynamic levels in two silicate glasses failed against redox potentials in melts: under 80% of pairs were in order, and changes were worse than predicting none. A melt compensates each charge and these cells don't, and the errors follow the defect's charge, by about 1 eV for each unit.", "definitions": "A level is the Fermi level at which two relaxed charges are equal in energy, whatever barrier lies between them. A vertical level keeps the atoms of its first charge, and has no attraction between electron and hole. Each method's edges are its own highest filled and lowest empty levels of the same cell with nothing added. They can be tail states, and they and the film's own traps can lie on the miscoordinated atoms that a fast quench leaves. U is the level at which a charge gains an electron less that at which it loses one. It is given only at sites where every carrier is on or beside the defect, and the spin on the Fe changes in both steps with no bond between anions made or broken, so its mean needn't be the difference of the mean levels. A carrier counts as spread if under about half of it lies in a sphere of 15 atoms' volume. So small a cell can't hold a shallow, hydrogen-like state. A state with no unpaired electron is spin-restricted. Each method has its own state of each charge, which is the lowest that it found, except that one with a spread carrier has to be 0.7 eV lower to count, and one with a carrier trapped elsewhere 0.5 eV. Charges that weren't tried can be lower, as the film itself can trap further carriers. A bond is any contact within 0.45 Å of the covalent radii's sum that no third atom bridges at over 80°. Formation energies have the Fermi level at the method's own valence edge, and exchange atoms with bcc Fe and bcc Ta. They leave out what the glass itself gained, where undoing the defect shows a gain. If the Fe held all the change, its formal valence would be the charge plus 5. An atom's spin or share is that in its Voronoi cell.", "charges_tried": ["0", "−1", "−2", "−3", "−4"], "site": "3 of 6", "place_angstrom": [8.04, 6.6, 3.88], "bonds_of_the_Ta_that_was_there_in_r2scan": "O at 1.83, O at 1.84, O at 1.92, O at 2.01, O at 2.07 Å", "the_host_cells_atoms_by_number_of_bonds_in_r2scan": {"O": {"2": 53, "3": 22}, "Ta": {"5": 11, "6": 16, "7": 3}}, "structure_before_relaxing_made_from_the_r2scan_host": {"lattice_angstrom": [[11.624, -0.407, 0.183], [-0.397, 11.579, -0.076], [0.184, -0.077, 10.814]], "positions_angstrom": {"O1": [2.91, 5.74, 5.23], "O2": [9.47, 3.87, 9.41], "O3": [9.46, 6.57, 5.04], "O4": [4.05, 11.35, 11.11], "O5": [1.87, 8.79, 4.01], "O6": [4.8, 4.68, 3.79], "O7": [8.58, 9.22, 6.25], "O8": [9.9, 10.97, 2.96], "O9": [0.18, 5.49, 5.6], "O10": [2.19, 9.93, 1.69], "O11": [-0.23, 8.32, 6.18], "O12": [9.39, 3.57, 1.46], "O13": [-0.16, 4.14, 3.32], "O14": [2.23, 11.22, 5.72], "O15": [3.24, 1.93, 1.43], "O16": [4.48, 6.99, 6.96], "O17": [4.44, 8.81, 9.88], "O18": [5.48, 8.97, 5.09], "O19": [1.56, 3.87, 1.14], "O20": [4.92, 6.21, 9.63], "O21": [5.24, 0.93, 8.6], "O22": [9.74, 9.31, 0.92], "O23": [8.48, 1.84, 3.33], "O24": [10.16, 2.31, 7.24], "O25": [7.59, 8.34, 3.46], "O26": [4.18, 1.59, 3.75], "O27": [10.09, -0.37, 7.92], "O28": [4.41, 3.44, 9.27], "O29": [1.49, 6.33, 2.96], "O30": [11.2, 1.51, 1.53], "O31": [-0.09, 6.08, 8.19], "O32": [5.13, 4.33, 6.66], "O33": [-0.27, 8.4, 2.58], "O34": [5.94, 2.55, 2.35], "O35": [7.23, 10.84, 2.43], "O36": [6.73, 3.68, 8.77], "O37": [1.76, 13.21, -1.05], "O38": [2.32, 7.27, 9.05], "O39": [6.88, 7.98, 7.79], "O40": [6.9, 8.16, 10.64], "O41": [7.65, 4.67, 3.51], "O42": [7.25, 4.02, 0.59], "O43": [9.58, 0.05, 10.85], "O44": [4.47, 10.83, 3.06], "O45": [11.07, 4.9, 0.4], "O46": [9.02, 6.4, 2.07], "O47": [0.69, 7.58, 11.17], "O48": [9.08, 4.74, 6.98], "O49": [2.39, 8.75, 6.8], "O50": [6.99, 10.84, 4.9], "O51": [8.37, 1.56, 9.04], "O52": [4.29, 4.05, 0.85], "O53": [3.9, 2.04, 6.41], "O54": [9.53, 7.35, 7.84], "O55": [-0.35, 10.74, 5.89], "O56": [5.95, 5.96, 11.87], "O57": [0.88, 0.93, 7.91], "O58": [3.18, -1.08, 8.9], "O59": [7.08, 11.04, 7.51], "O60": [3.07, 7.34, 1.13], "O61": [5.25, 8.53, 2.11], "O62": [0.72, -0.31, 0.19], "O63": [7.61, 5.75, 9.79], "O64": [0.04, 9.92, 8.49], "O65": [0.96, 2.04, 5.49], "O66": [4.92, 9.73, 7.63], "O67": [6.52, 6.42, 5.03], "O68": [2.02, 0.41, 3.39], "O69": [6.92, -0.78, 10.13], "O70": [1.96, 4.55, 9.61], "O71": [7.03, 2.34, 6.74], "O72": [9.84, 0.5, 5.37], "O73": [8.9, 9.35, 9.11], "O74": [9.72, 6.78, 10.38], "O75": [2.49, 3.43, 3.85], "Ta76": [10.29, 7.63, 1.27], "Ta77": [10.3, 11.22, 1.13], "Ta78": [0.98, 6.12, 9.67], "Ta79": [8.75, 0.09, 3.91], "Ta80": [5.81, 4.73, 10.26], "Ta81": [4.82, 5.68, 5.52], "Ta82": [10.14, 9.24, 7.38], "Ta83": [10.43, 6.03, 6.7], "Ta84": [1.26, 9.54, 5.57], "Ta85": [11.37, 3.35, 1.74], "Ta86": [1.44, 5.05, 4.26], "Ta87": [9.15, 4.9, 10.83], "Ta88": [5.32, 2.56, 7.62], "Ta89": [5.12, -0.74, 9.55], "Ta90": [1.64, 8.18, 2.1], "Ta91": [2.95, 3.08, 10.59], "Ta92": [7.98, 7.63, 9.27], "Ta93": [4.91, 7.6, 0.51], "Ta94": [6.03, 9.7, 3.36], "Ta95": [8.53, -0.27, 9.2], "Ta96": [7.65, 3.27, 2.39], "Ta97": [1.54, -0.26, 9.19], "Ta98": [6.67, 9.5, 6.53], "Ta99": [4.18, 3.25, 2.73], "Ta100": [2.67, 1.37, 5.02], "Ta101": [3.47, 0.06, 2.2], "Ta102": [11.16, 0.83, 6.7], "Ta103": [8.47, 3.08, 7.84], "Ta104": [3.69, 8.22, 8.07], "Fe105": [8.04, 6.6, 3.88]}}, "gap_in_hse06_ev": 4.79, "gap_in_r2scan_ev": 3.71, "levels": [{"charges": "0/−1", "above_valence_edge_in_hse06_ev": 1.01, "below_conduction_edge_in_hse06_ev": 3.78, "above_valence_edge_in_r2scan_ev": 0.57, "notes_on_hse06": ["Here the spin changes on the atoms beside the Fe, and hardly on the Fe itself."]}, {"charges": "−1/−2", "above_valence_edge_in_hse06_ev": 1.37, "below_conduction_edge_in_hse06_ev": 3.42, "above_valence_edge_in_r2scan_ev": 1.27}, {"charges": "−2/−3", "above_valence_edge_in_hse06_ev": 3.89, "below_conduction_edge_in_hse06_ev": 0.9, "above_valence_edge_in_r2scan_ev": 3.38}, {"charges": "−3/−4", "above_valence_edge_in_hse06_ev": 4.97, "below_conduction_edge_in_hse06_ev": -0.17, "notes_on_hse06": ["Here it lies above the conduction edge, so charge −4 is at best metastable.", "Here a carrier lies mainly on the film's atoms beyond the defect's first neighbours at charge −4, in a trap that the film has anyway or that the defect made."]}], "vertical_levels": [{"from_charge": "0", "to_charge": "−1", "above_valence_edge_in_hse06_ev": 2.44, "below_conduction_edge_in_hse06_ev": 2.35}, {"from_charge": "−1", "to_charge": "−2", "above_valence_edge_in_hse06_ev": 3.09, "below_conduction_edge_in_hse06_ev": 1.71}, {"from_charge": "−2", "to_charge": "−1", "above_valence_edge_in_hse06_ev": 0.24, "below_conduction_edge_in_hse06_ev": 4.55}, {"from_charge": "−2", "to_charge": "−3", "above_valence_edge_in_hse06_ev": 4.8, "below_conduction_edge_in_hse06_ev": -0.01, "notes_on_hse06": ["Here it lies within the conduction band."]}, {"from_charge": "−3", "to_charge": "−2", "above_valence_edge_in_hse06_ev": 2.92, "below_conduction_edge_in_hse06_ev": 1.87}], "u_by_charge_in_hse06_ev": {"−2": 2.52}, "states_in_hse06": [{"charge": "0", "unpaired_electrons": 5, "carriers": "on or beside the defect", "lowest_of_the_charges_tried_at_fermi_levels": "below 1.01 eV", "formation_energy_in_r2scan_ev": 8.04, "bonds_of_the_added_Fe": "O at 1.74, O at 1.82, O at 1.84, O at 1.86, O at 1.89 Å", "atoms_with_most_spin": [{"atom": "Fe105", "spin": 3.34}, {"atom": "O25", "spin": 0.92, "from_the_added_atom_angstrom": 1.8, "bonds": "Fe at 1.82, Ta at 2.24 Å"}, {"atom": "O67", "spin": 0.25, "from_the_added_atom_angstrom": 1.7, "bonds": "Fe at 1.74, Ta at 1.98 Å"}, {"atom": "O3", "spin": 0.19, "from_the_added_atom_angstrom": 1.9, "bonds": "Ta at 1.82, Fe at 1.89 Å"}], "other_minima": [{"uncorrected_energy_over_this_in_hse06_ev": 0.05, "unpaired_electrons": 3}, {"uncorrected_energy_over_this_in_hse06_ev": 0.07, "unpaired_electrons": 5}, {"uncorrected_energy_over_this_in_hse06_ev": 0.28, "unpaired_electrons": 3}], "unpaired_electrons_tried_in_either_method": [1, 3, 5], "starts": {"HSE06": 6, "r²SCAN": 16}, "largest_force_ev_per_angstrom": 0.045, "relaxed_positions_of_atoms_that_moved_over_0.15_angstrom": {"O25": [7.53, 8.19, 3.67], "O35": [7.3, 10.62, 2.47], "O46": [8.95, 6.57, 2.29], "Fe105": [7.98, 6.44, 3.86]}}, {"charge": "−1", "unpaired_electrons": 4, "carriers": "on or beside the defect", "lowest_of_the_charges_tried_at_fermi_levels": "above 1.01 eV and below 1.37 eV", "formation_energy_in_r2scan_ev": 8.62, "correction_included_in_hse06_ev": 0.18, "bonds_of_the_added_Fe": "O at 1.69, O at 1.80, O at 1.90, O at 1.93, O at 2.04 Å", "atoms_with_most_spin": [{"atom": "Fe105", "spin": 3.45}, {"atom": "O25", "spin": 0.16, "from_the_added_atom_angstrom": 1.7, "bonds": "Fe at 1.69, Ta at 2.15 Å"}, {"atom": "O3", "spin": 0.15, "from_the_added_atom_angstrom": 1.9, "bonds": "Ta at 1.81, Fe at 1.93 Å"}], "unpaired_electrons_tried_in_either_method": [0, 2, 4], "starts": {"HSE06": 1, "r²SCAN": 12}, "largest_force_ev_per_angstrom": 0.019, "relaxed_positions_of_atoms_that_moved_over_0.15_angstrom": {"O35": [7.32, 10.72, 2.46], "O67": [6.47, 6.47, 4.89], "Ta83": [10.31, 6.07, 6.5], "Fe105": [7.89, 6.59, 3.78]}}, {"charge": "−2", "unpaired_electrons": 5, "carriers": "on or beside the defect", "lowest_of_the_charges_tried_at_fermi_levels": "above 1.37 eV and below 3.89 eV", "formation_energy_in_r2scan_ev": 9.89, "correction_included_in_hse06_ev": 0.45, "bonds_of_the_added_Fe": "O at 1.86, O at 1.88, O at 1.92, O at 1.94, O at 2.31 Å", "atoms_with_most_spin": [{"atom": "Fe105", "spin": 4.26}, {"atom": "O25", "spin": 0.17, "from_the_added_atom_angstrom": 1.9, "bonds": "Fe at 1.86, Ta at 1.88 Å"}, {"atom": "O3", "spin": 0.15, "from_the_added_atom_angstrom": 1.9, "bonds": "Ta at 1.82, Fe at 1.88 Å"}, {"atom": "O67", "spin": 0.14, "from_the_added_atom_angstrom": 1.9, "bonds": "Ta at 1.83, Fe at 1.92 Å"}], "unpaired_electrons_tried_in_either_method": [1, 3, 5], "starts": {"HSE06": 1, "r²SCAN": 12}, "largest_force_ev_per_angstrom": 0.032, "relaxed_positions_of_atoms_that_moved_over_0.15_angstrom": {"O46": [9.07, 6.32, 1.93], "O61": [5.21, 8.64, 2.01], "Ta83": [10.36, 6.05, 6.56], "Ta94": [6.17, 9.61, 3.33]}}, {"charge": "−3", "unpaired_electrons": 4, "carriers": "on or beside the defect", "lowest_of_the_charges_tried_at_fermi_levels": "above 3.89 eV", "formation_energy_in_r2scan_ev": 13.27, "correction_included_in_hse06_ev": 0.89, "bonds_of_the_added_Fe": "O at 1.94, O at 2.00, O at 2.00, O at 2.04, O at 2.37 Å", "atoms_with_most_spin": [{"atom": "Fe105", "spin": 3.68}], "unpaired_electrons_tried_in_either_method": [0, 2, 4], "starts": {"HSE06": 1, "r²SCAN": 12}, "largest_force_ev_per_angstrom": 0.023, "relaxed_positions_of_atoms_that_moved_over_0.15_angstrom": {"O1": [2.89, 5.91, 5.11], "O3": [9.57, 6.43, 5.0], "O16": [4.35, 6.95, 7.04], "O18": [5.43, 9.13, 5.04], "O25": [7.48, 8.42, 3.3], "O26": [4.32, 1.8, 4.04], "O35": [7.25, 11.01, 2.41], "O41": [7.64, 4.66, 3.68], "O42": [7.25, 4.14, 0.69], "O44": [4.47, 10.97, 2.98], "O46": [9.11, 6.29, 1.87], "O53": [3.84, 2.05, 6.57], "O61": [5.17, 8.75, 1.95], "O67": [6.34, 6.58, 5.17], "O68": [2.18, 0.49, 3.42], "Ta83": [10.37, 6.03, 6.52], "Ta94": [6.17, 9.68, 3.3], "Ta96": [7.68, 3.36, 2.51]}}, {"charge": "−4", "unpaired_electrons": 5, "carriers": "some trapped elsewhere in the film", "correction_included_in_hse06_ev": 1.34, "bonds_of_the_added_Fe": "O at 1.94, O at 2.00, O at 2.00, O at 2.02, O at 2.36 Å", "atoms_with_most_spin": [{"atom": "Fe105", "spin": 3.67}, {"atom": "Ta88", "spin": 0.39, "from_the_added_atom_angstrom": 6.0, "bonds": "O at 1.94, O at 1.97, O at 1.97, O at 1.98, O at 2.10, O at 2.15 Å"}], "other_minima": [{"uncorrected_energy_over_this_in_hse06_ev": 0.0, "unpaired_electrons": 3}], "unpaired_electrons_tried_in_either_method": [1, 3, 5], "starts": {"HSE06": 4, "r²SCAN": 13}, "largest_force_ev_per_angstrom": 0.007, "relaxed_positions_of_atoms_that_moved_over_0.15_angstrom": {"O1": [2.89, 5.93, 5.1], "O3": [9.58, 6.43, 5.0], "O16": [4.35, 6.97, 7.06], "O18": [5.43, 9.12, 5.04], "O25": [7.49, 8.43, 3.3], "O26": [4.31, 1.82, 4.04], "O35": [7.25, 11.01, 2.41], "O41": [7.65, 4.67, 3.67], "O42": [7.26, 4.14, 0.69], "O44": [4.49, 10.98, 3.0], "O46": [9.12, 6.29, 1.88], "O53": [3.78, 2.04, 6.58], "O61": [5.17, 8.75, 1.96], "O67": [6.37, 6.58, 5.18], "O68": [2.18, 0.5, 3.4], "Ta83": [10.37, 6.03, 6.53], "Ta94": [6.16, 9.69, 3.3], "Ta96": [7.68, 3.36, 2.5]}}]}